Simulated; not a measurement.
{"material": "amorphous SiO₂/largely crystalline HfO₂ with an oxide layer of 75% Ga and 25% Ti", "family": "dipole layers between amorphous silica and largely crystalline hafnia", "design": {"dopant": "Ga", "codopant": "Ti", "share": 25}, "added_cations_1e14_per_cm2": {"Ga": 5.44, "Ti": 1.81}, "method": "Learned potentials made this structure. NEP89 quenched the two films, and PET-MAD relaxed them, and then, with every mass set to 25 u, melted the middle of the stack at 5000 K, held it at 3200 K for 4.5 ps, cooled it to 1400 K in 9 ps and then to 100 K, and relaxed it. r²SCAN at 500 eV (PAW, Γ point, dipole correction) then relaxed it for up to 12 steps, towards 0.12 eV/Å. Atoms tagged 0 stayed where the potentials put them, and those tagged 2 moved as one body. The undoped stacks' and crystalline oxides' values were calculated beforehand in the DFT code, with the same PAW files. A threshold shift is the vacuum step of a blank, which is the same stack with a layer of HfO₂, less this stack's.", "check_against_measurements": "This method missed its check: for six elements, differences between mean shifts were 0.32 V off, where 0.25 was allowed and predicting no change gives 0.44. That supports a large change's direction, and not its size. The other quantities are unchecked. No measured shift was compared for Ga. Measured with Ti alone, in other stacks: about +0.25 V for 1 nm of its oxide (Maeng et al., Applied Physics Letters 96, 082905, 2010).", "limits": "There is no silicon channel, gate metal or fixed charge, and the layer was put at the interface by hand. The potentials have no explicit long-range electrostatics. PET-MAD's energies favour large dipoles more than r²SCAN's do, so it probably exaggerates differences between layers. The slab's free faces can set its gap. The melt's height is fixed by an assumed volume for each oxide, which the added thickness mostly repeats.", "note": "This is one small glass. Its step scatters from glass to glass by 0.6 to 1.2 V, depending on the layer, so only the mean of many is a prediction. A state's shares are as the DFT code divides it among the atoms, and another division would give other shares.", "zero_of_the_shifts": "The blank only adds HfO₂ to HfO₂, which should shift nothing, yet its vacuum step lies 0.26 ± 0.05 V from that of the stack with no layer, for an unknown cause. So the zero of these shifts is unsure by about that much, and those from the blank were mostly more negative than the measured ones.", "threshold_shift_of_all_cells_V": {"mean": 0.077, "standard_error": 0.066, "cells": 128, "mean_from_the_stack_with_no_layer": 0.342}, "r2SCAN": {"vacuum_step_hafnia_less_silica_eV": -1.257, "slab_gap_eV": 2.35, "highest_filled_state_shares": {"Si": 0.0, "O": 0.94, "Hf": 0.06, "Ti": 0.0, "Ga": 0.0}, "lowest_empty_state_shares": {"Si": 0.0, "O": 0.18, "Hf": 0.02, "Ti": 0.79, "Ga": 0.01}, "threshold_shift_V": 0.096, "largest_force_left_eV_per_angstrom": 0.117, "dopants": {"Ga": {"effective_coordination_number": 3.9, "oxygen_bond_angstrom": 1.869, "share_of_its_oxygens_on_Si": 0.48, "share_of_its_oxygens_on_Hf": 0.52}, "Ti": {"effective_coordination_number": 4.58, "oxygen_bond_angstrom": 1.906, "share_of_its_oxygens_on_Si": 0.55, "share_of_its_oxygens_on_Hf": 0.55}}, "Si_O_Si_bridges": 40, "oxygens_on_one_Si": 17, "O_O_bonds": 0}, "structure_from_the_learned_potentials": {"cell_angstrom": [10.5, 10.5, 29.0], "elements": "Si Si O O Si O Si O Si Si O O O O O O Si O O Si O O Si O O O O O Si O O O O Si O O Si Si O O Si O Si Si O O Si Si O O O O O O Si O O O O O O O Si O O Si O Si Si O O Si O O O O O O Hf O Hf O O O Hf O O O O O O O Hf O O Hf O O O Hf O Hf Hf Hf Hf O Hf O Hf Hf O Hf O O O O O Hf O O Hf Hf O O Hf Hf O O O O O O O O O Hf Hf O O O Hf O Hf Hf Ti O O Ti Ga O Ga O Ga O O O O O Ga O O O Ga O Ga", "tags": "010100001110000111011110010011111110011000011100010101100011100111101110222111122111211111221222111121221221211221212112212121111211122211211112111111111111111111111", "positions_angstrom": [[4.026, 0.804, 6.099], [4.754, 1.55, 13.754], [7.85, 9.579, 5.253], [6.316, 7.753, 9.484], [6.425, 9.243, 6.01], [7.815, 1.216, 8.466], [9.622, 6.257, 5.928], [5.628, 2.714, 8.746], [2.792, 6.642, 9.791], [7.336, 2.883, 14.315], [5.626, 0.781, 12.657], [0.784, 2.546, 5.408], [5.471, 4.987, 5.459], [0.204, 5.222, 5.228], [9.85, 6.064, 7.547], [4.26, 6.425, 9.199], [6.68, 1.761, 9.504], [1.8, 10.249, 9.682], [6.724, 6.075, 7.52], [5.926, 6.286, 8.962], [0.113, 4.632, 9.885], [4.191, 3.778, 10.462], [9.066, 6.885, 12.441], [9.876, 7.841, 5.581], [8.093, 5.905, 5.418], [3.949, 9.948, 11.305], [2.8, 4.302, 5.347], [1.184, 4.244, 7.42], [7.37, 8.283, 10.554], [5.908, 0.424, 10.017], [1.617, 6.413, 8.723], [2.765, 2.216, 8.869], [7.705, 4.312, 17.93], [4.076, 3.236, 8.883], [6.56, 5.174, 9.885], [3.598, 0.368, 7.632], [8.024, 10.09, 8.376], [0.801, 4.892, 11.345], [2.336, 5.589, 11.04], [4.524, 2.376, 5.943], [1.084, 0.961, 5.711], [5.212, 10.276, 5.626], [9.383, 9.387, 5.822], [10.052, 2.023, 15.195], [5.994, 2.059, 14.71], [0.522, 1.729, 13.94], [1.238, 4.073, 5.809], [2.177, 0.593, 8.421], [4.113, 4.438, 7.6], [2.494, 10.107, 16.43], [6.049, 7.687, 5.612], [1.559, 9.976, 12.226], [2.629, 0.649, 5.23], [8.29, 9.405, 9.819], [3.084, 1.117, 16.147], [6.734, 9.429, 7.613], [9.28, 9.691, 7.428], [1.032, 0.646, 7.299], [7.209, 2.564, 10.776], [7.075, 3.839, 13.034], [0.367, 9.212, 14.955], [10.432, 10.447, 5.129], [4.257, 4.004, 6.042], [9.703, 10.33, 18.925], [3.766, 2.646, 13.0], [2.449, 9.537, 10.994], [8.577, 1.899, 14.504], [0.467, 5.274, 8.44], [5.504, 10.263, 11.421], [8.183, 6.993, 11.082], [6.483, 9.007, 11.725], [6.55, 6.152, 5.926], [5.46, 9.885, 23.059], [7.926, 8.466, 21.716], [2.911, 10.009, 23.172], [2.583, 4.692, 17.521], [0.066, 4.862, 20.962], [0.308, 1.33, 21.236], [0.817, 10.229, 17.901], [10.434, 10.037, 23.215], [9.762, 1.462, 22.862], [10.035, 2.828, 18.716], [0.262, 8.268, 21.218], [4.909, 6.523, 19.475], [9.529, 4.8, 22.729], [7.965, 2.705, 20.172], [4.533, 1.361, 16.966], [5.494, 6.364, 15.138], [5.194, 5.106, 17.555], [10.277, 5.209, 17.934], [3.022, 6.666, 23.1], [7.95, 4.614, 21.545], [3.531, 1.399, 19.328], [0.526, 3.125, 23.008], [8.395, 6.492, 23.19], [6.682, 10.07, 21.489], [8.149, 6.328, 13.643], [1.996, 10.168, 19.534], [5.326, 4.822, 21.094], [3.58, 5.524, 15.782], [5.49, 1.41, 21.253], [3.934, 8.179, 19.115], [4.165, 8.348, 22.61], [1.855, 3.121, 21.483], [6.622, 6.481, 18.109], [2.678, 8.376, 21.196], [1.567, 10.072, 21.566], [5.912, 9.558, 15.751], [4.217, 1.162, 22.863], [5.999, 10.325, 17.576], [2.29, 6.586, 19.348], [9.587, 8.141, 22.767], [0.335, 6.552, 23.071], [5.228, 8.573, 20.879], [2.756, 4.914, 21.255], [4.784, 2.978, 18.873], [5.743, 1.852, 23.87], [3.874, 4.782, 19.272], [3.72, 7.585, 17.022], [8.613, 3.072, 23.571], [6.891, 6.44, 21.672], [1.076, 3.23, 17.473], [8.001, 0.982, 22.141], [7.052, 10.5, 19.445], [4.285, 5.049, 22.764], [1.935, 8.285, 15.653], [8.105, 6.528, 16.646], [2.795, 4.831, 13.912], [2.26, 3.19, 19.516], [3.441, 3.126, 22.933], [10.195, 3.597, 15.807], [7.764, 6.274, 19.719], [1.417, 3.616, 12.107], [5.514, 6.878, 23.046], [2.695, 1.258, 21.341], [1.649, 6.576, 21.501], [5.741, 3.166, 16.947], [4.408, 10.172, 18.832], [5.973, 4.405, 23.55], [5.166, 5.244, 12.438], [8.481, 1.344, 18.837], [6.01, 8.33, 18.113], [8.916, 4.367, 19.648], [6.802, 2.919, 22.631], [3.526, 4.457, 12.244], [3.415, 7.835, 14.423], [10.341, 5.861, 12.195], [8.801, 4.934, 16.585], [4.919, 8.142, 15.422], [9.521, 8.412, 12.592], [1.213, 6.417, 17.81], [2.219, 2.503, 15.699], [0.226, 9.499, 13.246], [10.33, 1.204, 16.577], [1.568, 6.307, 15.937], [7.356, 4.043, 15.493], [4.474, 3.782, 15.6], [2.179, 1.492, 17.786], [6.524, 5.559, 13.84], [3.695, 0.743, 14.626], [7.158, 1.548, 17.302], [0.923, 8.265, 17.57], [1.96, 2.895, 13.827], [2.529, 7.995, 10.588], [6.22, 4.028, 11.189]]}, "structure_after_r2SCAN": {"cell_angstrom": [10.5, 10.5, 29.0], "elements": "Si Si O O Si O Si O Si Si O O O O O O Si O O Si O O Si O O O O O Si O O O O Si O O Si Si O O Si O Si Si O O Si Si O O O O O O Si O O O O O O O Si O O Si O Si Si O O Si O O O O O O Hf O Hf O O O Hf O O O O O O O Hf O O Hf O O O Hf O Hf Hf Hf Hf O Hf O Hf Hf O Hf O O O O O Hf O O Hf Hf O O Hf Hf O O O O O O O O O Hf Hf O O O Hf O Hf Hf Ti O O Ti Ga O Ga O Ga O O O O O Ga O O O Ga O Ga", "tags": "010100001110000111011110010011111110011000011100010101100011100111101110222111122111211111221222111121221221211221212112212121111211122211211112111111111111111111111", "positions_angstrom": [[4.026, 0.804, 6.099], [4.774, 1.576, 13.77], [7.85, 9.579, 5.253], [6.313, 7.756, 9.486], [6.425, 9.243, 6.01], [7.815, 1.216, 8.466], [9.622, 6.257, 5.928], [5.628, 2.714, 8.746], [2.79, 6.649, 9.795], [7.375, 2.937, 14.342], [5.617, 0.796, 12.66], [0.784, 2.546, 5.408], [5.471, 4.987, 5.459], [0.204, 5.222, 5.228], [9.85, 6.064, 7.547], [4.261, 6.425, 9.214], [6.689, 1.775, 9.505], [1.8, 10.256, 9.682], [6.724, 6.075, 7.52], [5.926, 6.289, 8.963], [0.124, 4.65, 9.902], [4.191, 3.788, 10.478], [9.081, 6.952, 12.441], [9.876, 7.841, 5.581], [8.093, 5.905, 5.418], [3.959, 9.938, 11.285], [2.8, 4.302, 5.347], [1.184, 4.244, 7.42], [7.363, 8.296, 10.555], [5.919, 0.446, 10.03], [1.624, 6.404, 8.724], [2.773, 2.218, 8.875], [7.761, 4.323, 17.977], [4.081, 3.242, 8.89], [6.556, 5.176, 9.888], [3.598, 0.368, 7.632], [8.024, 10.09, 8.376], [0.803, 4.926, 11.367], [2.344, 5.602, 11.056], [4.524, 2.376, 5.943], [1.084, 0.961, 5.711], [5.212, 10.276, 5.626], [9.383, 9.387, 5.822], [10.081, 2.033, 15.246], [6.025, 2.11, 14.696], [0.553, 1.711, 13.988], [1.238, 4.073, 5.809], [2.177, 0.593, 8.421], [4.113, 4.438, 7.6], [2.491, 10.138, 16.439], [6.049, 7.687, 5.612], [1.587, 9.998, 12.233], [2.629, 0.649, 5.23], [8.286, 9.413, 9.821], [3.114, 1.14, 16.178], [6.734, 9.429, 7.613], [9.28, 9.691, 7.428], [1.032, 0.646, 7.299], [7.22, 2.582, 10.777], [7.146, 3.891, 13.051], [0.379, 9.188, 14.944], [10.432, 10.447, 5.129], [4.257, 4.004, 6.042], [9.735, 10.334, 18.974], [3.767, 2.661, 13.024], [2.453, 9.542, 10.99], [8.608, 1.943, 14.543], [0.467, 5.274, 8.44], [5.503, 10.277, 11.424], [8.187, 7.02, 11.09], [6.479, 9.018, 11.728], [6.55, 6.152, 5.926], [5.476, 9.906, 23.123], [7.942, 8.487, 21.78], [2.926, 10.03, 23.236], [2.62, 4.714, 17.578], [0.086, 4.882, 21.028], [0.326, 1.354, 21.303], [0.846, 10.252, 17.954], [10.449, 10.057, 23.279], [9.778, 1.483, 22.926], [10.077, 2.841, 18.767], [0.272, 8.28, 21.286], [4.95, 6.545, 19.542], [9.545, 4.82, 22.793], [8.027, 2.718, 20.236], [4.567, 1.373, 16.993], [5.52, 6.379, 15.174], [5.254, 5.115, 17.631], [10.319, 5.234, 17.989], [3.037, 6.687, 23.164], [7.966, 4.635, 21.609], [3.542, 1.407, 19.395], [0.541, 3.146, 23.072], [8.411, 6.513, 23.254], [6.697, 10.091, 21.553], [8.154, 6.419, 13.651], [2.013, 10.194, 19.599], [5.344, 4.825, 21.16], [3.613, 5.534, 15.805], [5.506, 1.431, 21.317], [3.967, 8.194, 19.169], [4.181, 8.369, 22.674], [1.871, 3.142, 21.547], [6.662, 6.509, 18.163], [2.694, 8.396, 21.26], [1.582, 10.093, 21.63], [5.94, 9.567, 15.811], [4.233, 1.183, 22.927], [6.025, 10.348, 17.618], [2.324, 6.62, 19.396], [9.603, 8.162, 22.831], [0.351, 6.572, 23.135], [5.24, 8.599, 20.944], [2.771, 4.934, 21.319], [4.794, 2.982, 18.914], [5.758, 1.873, 23.935], [3.916, 4.801, 19.322], [3.775, 7.596, 17.06], [8.628, 3.092, 23.635], [6.907, 6.461, 21.736], [1.123, 3.254, 17.535], [8.017, 1.003, 22.205], [7.076, 10.538, 19.504], [4.3, 5.07, 22.828], [1.949, 8.307, 15.67], [8.151, 6.547, 16.707], [2.841, 4.852, 13.941], [2.292, 3.202, 19.581], [3.457, 3.147, 22.997], [10.24, 3.6, 15.859], [7.784, 6.283, 19.785], [1.404, 3.667, 12.17], [5.529, 6.899, 23.11], [2.711, 1.278, 21.405], [1.664, 6.597, 21.566], [5.772, 3.178, 17.0], [4.418, 10.189, 18.861], [5.989, 4.426, 23.614], [5.189, 5.245, 12.466], [8.519, 1.355, 18.885], [6.054, 8.354, 18.187], [8.946, 4.385, 19.708], [6.818, 2.94, 22.695], [3.549, 4.477, 12.255], [3.439, 7.874, 14.458], [10.353, 5.92, 12.204], [8.847, 4.954, 16.646], [4.935, 8.162, 15.479], [9.549, 8.476, 12.568], [1.26, 6.443, 17.851], [2.237, 2.52, 15.737], [0.238, 9.572, 13.251], [10.339, 1.192, 16.614], [1.609, 6.323, 15.984], [7.388, 4.081, 15.531], [4.496, 3.79, 15.67], [2.216, 1.508, 17.833], [6.555, 5.61, 13.855], [3.736, 0.767, 14.665], [7.194, 1.566, 17.351], [0.977, 8.292, 17.608], [1.97, 2.913, 13.861], [2.512, 7.999, 10.588], [6.264, 4.055, 11.218]]}, "run_times": ["melt and quench of 2 cells with the learned potential PET-MAD, 64 runs (165 atoms): 2,139 to 5,651 s each on 4 vCPUs (AMD EPYC, Intel Xeon).", "r²SCAN relaxation, 128 runs (165 atoms): 107 to 778 s each on 16 vCPUs (AMD EPYC, Intel Xeon).", "HSE06 single point, 4 runs (165 atoms): 545 to 797 s each on 16 vCPUs (AMD EPYC)."]}